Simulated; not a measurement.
{"formula": "InI2", "space_group": "Pnna", "property": "relaxed structure and formation energy", "method": {"name": "r²SCAN+rVV10", "program": "our DFT code"}, "notes": ["A learned potential took the relaxation's first steps, and DFT finished it. No distortion of lower symmetry was looked for, except any that an order of spins or orbitals brings, so the crystal may be unstable against one.", "The values with spin–orbit coupling rest on a further run, with no atom moved. All the others leave it out. In our tests on six compounds, our DFT code and VASP differed by 0.01 eV per atom on average in the coupling's effect on the formation energy.", "The hull is built from a list of measured and predicted phases of these elements, in the same method. Most of those were relaxed by a learned potential and then loosely by DFT, which in a few left the potential's cell as it was.", "A label such as In1 counts that element's sites, in the structure's order.", "The formation energy is relative to fcc In and solid I₂.", "The gap of a halide in r²SCAN+rVV10 is typically 25 to 35% too narrow, by our tests."], "structure": {"cell": {"a": 8.396, "b": 10.852, "c": 11.119}, "sites": [["In", "4c", 0.25, 0, 0.1769], ["In", "4d", 0.6558, 0.25, 0.25], ["I", "8e", 0.01, 0.5484, 0.8184], ["I", "8e", 0.1549, 0.6969, 0.4585]], "relaxed_in": "r²SCAN+rVV10", "before_relaxation": {"source": "a measured one from the Crystallography Open Database", "space_group": "Pnna", "cell": {"a": 8.425, "b": 10.969, "c": 11.162}, "sites": [["In", "4c", 0.25, 0, 0.1783], ["In", "4d", 0.6615, 0.25, 0.25], ["I", "8e", 0.0054, 0.548, 0.8193], ["I", "8e", 0.1569, 0.6931, 0.4561]]}}, "values": {"formation_energy_eV_per_atom": -0.583, "energy_above_hull_meV_per_atom": 5, "cohesive_energy_eV_per_atom": 2.43, "band_gap_eV": 1.77, "gap_is_direct": true, "least_direct_gap_eV": 1.77, "density_g_per_cm3": 4.83, "volume_Å3_per_atom": 42.21, "magnetic_order": "none", "formation_energy_with_spin_orbit_eV_per_atom": -0.57, "band_gap_with_spin_orbit_eV": 1.73, "least_direct_gap_with_spin_orbit_eV": 1.73, "dimensions_of_bonding": 3, "is_polar": false, "nearest_neighbours_Å": {"In–I": 2.73}, "neighbours": {"In1": "4 I (2 at 2.73 and 2 at 2.74 Å) [InI₄ tetrahedron, angles 104 to 114°]", "In2": "8 I (4 at 3.54, 2 at 3.64 and 2 at 3.66 Å) [InI₈ triangular dodecahedron]", "I1": "3 In (1 at 2.74, 1 at 3.54 and 1 at 3.64 Å)", "I2": "3 In (1 at 2.73, 1 at 3.54 and 1 at 3.66 Å)"}, "lowest_mixture_of_other_formulas": [{"formula": "In2I3", "space_group": "P2_12_12_1", "share_of_atoms": 0.556, "formation_energy_eV_per_atom": -0.566, "structure_is_by_analogy": true}, {"formula": "InI3", "space_group": "C2/m", "share_of_atoms": 0.444, "formation_energy_eV_per_atom": -0.614, "structure_is_by_analogy": true}], "energy_above_that_mixture_meV_per_atom": 5}, "measured": ["Measured at an unlisted temperature: a = 8.425 Å, b = 10.969 Å and c = 11.162 Å (Khan and Tuck, Inorganica Chimica Acta 97, 73, 1985; COD 1530149). The relaxed volume is 1.8% smaller. In the measured cell, the relaxed fractional coordinates put every atom within 0.06 Å of its measured place.", "Measured: density 4.71 g/cm³ (298 K).", "Measured: volume 42.98 Å³/atom (diffraction)."], "notes_on_the_results": {"notes": ["Through its 4 I, In1 shares edges with 2 In, and corners with 4 In (In–I–In 119 to 128°). Through its 8 I, In2 shares edges with 4 In, and corners with 8 In.", "Another structure of this formula, one built by analogy with a form of GaI₂, in space group R3c, is level with the crystal, and has nearly the same volume.", "The relaxed crystal is itself among the listed phases, one from the Materials Project, and the Materials Project or the COD lists a sample in its space group.", "No moments survive from a start with parallel spins.", "The band gap is direct, at Γ."], "on_the_method": {"known_error": "On compounds with a large volume per atom in our tests, it missed measured formation enthalpies by 0.06 eV per atom and volumes by 1.7% on average. Its competing phases and elements may have used any of our builds. Put on one zero, their energies agreed within 0.13 meV per atom in nine of ten, but about one magnetic run in fifty ended in another state."}}, "run_times": {"relaxation_and_ground_state": ["Our DFT code, r²SCAN+rVV10 single point, 2 runs (24 atoms): 12 s (8 k-points) and 45 s (12 k-points, spin-polarised) on 4 vCPUs.", "Our DFT code, r²SCAN+rVV10 relaxation (24 atoms, 12 k-points, 8 steps): 94 s on 4 vCPUs (Intel Xeon 6975P-C).", "Our DFT code, r²SCAN+rVV10 relaxation (24 atoms, 54 k-points, 2 steps): 17 s on 16 vCPUs (AMD EPYC).", "Our DFT code, r²SCAN+rVV10 single point with band energies, 2 runs (24 atoms, 12 k-points): 15 s (bands at 11 k-points) and 45 s (bands at 47 k-points) on 16 vCPUs (AMD EPYC).", "Our DFT code, r²SCAN+rVV10+SOC single point with band energies, 2 runs (24 atoms, 8 k-points, bands at 14 k-points): 43 to 52 s each on 16 vCPUs (AMD EPYC).", "Together these used 56 vCPU-minutes."]}}